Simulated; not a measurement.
{"formula": "CrNi3Ir", "space_group": "P2_1/m", "property": "orbital make-up of the electronic states", "method": {"name": "r²SCAN, with Löwdin's projections of the states", "program": "our DFT code", "known_error": "In our tests on 61 crystals, our DFT code and VASP agreed within 0.05 eV on a centre and 1 point on a share nine times in ten, but another choice of orbitals often changes a share by 10 to 60% of itself, and typically moves a centre by 0.1 eV, or by 0.3 for an early metal's d and 0.7 for a metal's p."}, "notes": ["Our DFT code projects the states on free atoms' orbitals, made orthogonal by Löwdin's method, and our own script averages over energy, so counts and shares are approximate.", "A shell's centre is the mean energy of the middle 80% of its filled states, over all its element's atoms, and its marks are the means around their 10% and 90% points. Its count includes its share of the bonds, so a formally empty shell has one too.", "Energies are from the Fermi level, and states are counted down to −12 eV, or −17 for Cr 3d. A shell may have gaps between its marks, so its centre is a mean and needn't be a level. Weight in a distant band can pull a mark far out, and the centre too.", "Densities of states are of both spins, and are converged to about 5%, except beside narrow peaks and in dips. Those at the Fermi level are averaged over about 0.1 eV, so beside a steep edge they take in its tail.", "The rest of the states lies in shells that aren't named, such as most elements' outer s, or in no orbital, as between the atoms. Most metals' empty p shells aren't projected on, so their neighbours' counts and shares take in part of that weight.", "These states are calculated without spin–orbit coupling, which would split Ir 5d.", "The remaining notes are on the crystal's structure and ground state.", "r²SCAN puts the magnetic metals Cr, Fe and Co too low in energy beside many of their compounds, so one that has been made can seem unstable, most of all where that element is among its competing phases.", "r²SCAN can give a metal moments that are too large, or that the real one lacks, and can choose the wrong order."], "values": {"filled_shells": {"Cr 3d": {"electrons_per_atom": 5.0, "centre_eV": -2.35, "lower_mark_eV": -4.9, "upper_mark_eV": -0.6}, "Ni 3d": {"electrons_per_atom": 8.8, "centre_eV": -2.16, "lower_mark_eV": -4.3, "upper_mark_eV": -0.6}, "Ir 5d": {"electrons_per_atom": 8.0, "centre_eV": -3.77, "lower_mark_eV": -5.6, "upper_mark_eV": -0.8}}, "states_at_the_fermi_level_per_eV_per_atom": 1.11, "mean_states_per_eV_per_atom_in_ranges_from_the_fermi_level": {"−1.5 to 0 eV": 1.57, "−0.3 to 0 eV": 1.32, "0 to 0.3 eV": 1.12, "0 to 1.5 eV": 0.75}, "shares_at_the_fermi_level_percent": {"Ni 3d": 61, "Ir 5d": 19, "Cr 3d": 14, "the rest": 6}, "states_at_the_fermi_level_per_eV_per_atom_of_its_element": {"Cr 3d": 0.77, "Ni 3d": 1.13, "Ir 5d": 1.03}}, "structure": {"cell": {"a": 4.459, "b": 4.134, "c": 6.763, "beta": 109.1}, "sites": [["Cr", "2e", 0.1421, 0.25, 0.1048], ["Ni", "2e", 0.3452, 0.25, 0.5085], ["Ni", "2e", 0.5271, 0.25, 0.8986], ["Ni", "2e", 0.9275, 0.25, 0.6925], ["Ir", "2e", 0.7398, 0.25, 0.2963]], "relaxed_in": "r²SCAN", "starting_structure": "a calculated one from the Alexandria database"}, "ground_state": {"method": "r²SCAN", "program": "our DFT code", "energy_above_hull_meV_per_atom": 107, "magnetic_order": "antiferromagnetic"}, "notes_on_the_results": {"notes": ["Within 1.5 eV of the Fermi level the density of states, per eV and atom and averaged over about 0.1 eV, is highest (2.09) at the lower end of that range. Within 1.5 eV of the Fermi level it is lowest (0.49) at +1.20 eV."]}, "run_times": {"this_property": ["Our DFT code, r²SCAN single point with density of states (20 atoms, 216 k-points, 1,440-point k-mesh for the density of states, spin-polarised): 10 min on 16 vCPUs (Intel Xeon)."]}}